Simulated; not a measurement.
{"formula": "Ti2NiGa", "space_group": "P4/mmm", "property": "magnetic ground state among collinear orders", "method": {"name": "r²SCAN", "program": "dft", "known_error": "On metals with no moment on V to Ni or in an f shell in our tests, it told rightly whether a magnet has a net moment or is an antiferromagnet in 4 of 7, gave moments to 7 of 18 that have no magnetic order, and made weak magnets' moments several times too large. Its competing phases and elements may have used any of our builds. Put on one zero, their energies agreed within 0.13 meV per atom in nine of ten, but about one magnetic run in fifty ended in another state."}, "notes": ["The moments are spins alone, and a site's is that within a sphere whose radius is about 0.4 of its atom's shortest bond.", "The polarisation is averaged over about 0.1 eV.", "Moments that are too large can reverse the polarisation's sign, as they do in iron.", "In our tests r²SCAN made most magnetic metals' net moments too large, a few by over half. A weak moment can be several times too large, and even a large one may not be real."], "caution": "Some of these results are doubtful; see the notes after them.", "structure": {"cell": {"a": 2.756, "c": 7.598}, "sites": [["Ti", "2g", 0, 0, 0.2297], ["Ni", "1c", 0.5, 0.5, 0], ["Ga", "1d", 0.5, 0.5, 0.5]], "relaxed_in": "r²SCAN", "starting_structure": "a calculated one from the Alexandria database"}, "values": {"magnetic_order": "ferrimagnetic", "kind_of_order_is_decided_in_this_method": false, "net_moment_μB_per_formula_unit": 0.16, "magnetisation_T": 0.033, "site_moments_μB": {"Ti": [0.58, -0.58], "Ni": 0.23}, "spin_polarisation_at_fermi_level_percent": 5, "list_of_orders": [{"order": "the ground state's order (spins opposed in half of the Ni–Ti pairs at 2.62 Å, none of the Ti–Ti pairs at 2.76 Å and all at 4.08 Å)", "energy_meV_per_magnetic_atom": -7.0}, {"order": "spins opposed in none of the Ni–Ti pairs at 2.62 Å, none of the Ti–Ti pairs at 2.76 Å and all at 4.08 Å (0.4 μB on Ni)", "energy_meV_per_magnetic_atom": -6.5}, {"order": "parallel spins (0.4 μB on Ti and 0.4 μB on Ni)", "energy_meV_per_magnetic_atom": 0}]}, "ground_state": {"method": "r²SCAN", "program": "dft", "energy_above_hull_meV_per_atom": 78}, "notes_on_the_results": {"notes": ["By their coarse meshes of k-points, the list's energies can be several meV off.", "The magnetic order is undecided, since most of the net moment is that of Ni spins, alone or in chains or layers, on which the other spins' couplings largely cancel, and no order was obtained that differs only in that these alternate. The values are for the one that ends lowest. Spins are parallel out to 2.76 Å, and opposed in all of the Ti–Ti pairs at 3.49 Å and in none at 3.90 Å.", "This is the lowest state found from 14 collinear starts. The list's distances and energies, per Ti, are from rougher runs with fewer k-points, on the structure relaxed from parallel spins. With the two compared states relaxed and with the full k-points, this state lies 8.7 meV per Ti below parallel spins. The list leaves out further states, from +10.9 up."]}}